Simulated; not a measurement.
{"formula": "ZrAu3Zn6", "space_group": "P2_1/m", "property": "Bader charges", "method": {"name": "r²SCAN, with Bader's analysis of the density", "program": "our DFT code", "known_error": "In our tests on over 100 crystals, our DFT code's and VASP's mean charges of an element differed by 0.01 e in the median, and by about 0.3 e at most, in perchlorates, where our DFT code's match a calculation with all the electrons."}, "notes": ["Sites are numbered by element in the order of the structure's list, and are given only where an element's atoms differ by 0.05 e or more.", "A Bader charge is not an oxidation state: in a salt it's usually smaller, and in an alloy it also counts how the atoms share the space.", "Our own script averages the atoms' charges, and gives any maximum of the density on a bond between two like atoms of a non-metal or metalloid to those atoms.", "Electrons between the atoms, as in an electride, count as an atom's unless the density has a maximum there.", "The values leave out spin–orbit coupling."], "values": {"mean_charges_e": {"Zr": 1.49, "Au": -0.91, "Zn": 0.21}, "charges_of_unlike_sites_e": {"Au1": -0.86, "Au2": -0.95, "Au3": -0.93, "Zn1": -0.04, "Zn2": 0.24, "Zn3": 0.34, "Zn4": 0.35, "Zn5": 0.37, "Zn6": -0.01}, "mean_basin_volumes_Å3": {"Zr": 15.4, "Au": 22.4, "Zn": 13.9}}, "structure": {"cell": {"a": 8.7, "b": 3.39, "c": 11.663, "beta": 104.7}, "sites": [["Zr", "2e", 0.0263, 0.25, 0.2567], ["Au", "2e", 0.318, 0.25, 0.4328], ["Au", "2e", 0.6432, 0.25, 0.178], ["Au", "2e", 0.8772, 0.25, 0.9167], ["Zn", "2e", 0.1907, 0.25, 0.6559], ["Zn", "2e", 0.1876, 0.25, 0.9173], ["Zn", "2e", 0.3415, 0.25, 0.212], ["Zn", "2e", 0.5787, 0.25, 0.9403], ["Zn", "2e", 0.59, 0.25, 0.3893], ["Zn", "2e", 0.9001, 0.25, 0.5288]], "relaxed_in": "r²SCAN", "starting_structure": "a calculated one from the Alexandria database"}, "ground_state": {"method": "r²SCAN", "program": "our DFT code", "energy_above_hull_meV_per_atom": 63, "magnetic_order": "none"}, "run_times": {"this_property": ["Our DFT code, r²SCAN single point with Bader charges (20 atoms, 264 k-points): 1.8 min on 16 vCPUs (Intel Xeon)."]}}